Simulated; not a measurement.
{"formula": "CaGeBi", "space_group": "Cmcm", "property": "plasma frequency and Fermi velocity", "method": {"name": "r²SCAN+rVV10", "program": "The DFT code and BoltzTraP2 26.3.1", "known_error": "In our tests on 28 metals, its plasma frequencies missed the measured ones by 13% in the median and were mostly too high, most of all in the magnets Fe and FeSn, at 1.7 and 2.6 times the measured."}, "notes": ["BoltzTraP2 interpolated the bands from 528 irreducible k-points. The sums over the Fermi surface are at 300 K, without spin–orbit coupling. The plasma frequency is Drude's, unscreened. All electrons are taken to have one mean free path λ, which isn't calculated. Correlations that make electrons heavier are left out."], "values": {"plasma_frequency_eV": 3.96, "rms_fermi_velocity_1e5_m_per_s": 6.63, "resistivity_times_mean_free_path_1e-16_ohm_m2": 22.4, "lowest_plasma_frequency_eV": 3.33, "highest_plasma_frequency_eV": 4.58, "resistivity_times_mean_free_path_along_best_axis_1e-16_ohm_m2": 16.6, "resistivity_times_mean_free_path_along_worst_axis_1e-16_ohm_m2": 31.5}, "structure": {"cell": {"a": 4.363, "b": 18.055, "c": 4.099}, "sites": [["Ca", "4c", 0, 0.092, 0.25], ["Ge", "4c", 0, 0.4568, 0.25], ["Bi", "4c", 0, 0.2856, 0.25]], "relaxed_in": "r²SCAN+rVV10", "starting_structure": "a calculated one from the Alexandria database"}, "ground_state": {"method": "r²SCAN+rVV10", "program": "dft", "energy_above_hull_meV_per_atom": 136, "magnetic_order": "none"}, "notes_on_the_results": {"notes": ["The plasma frequency is 4.58 eV along c, 3.86 along a and 3.33 along b, with a root mean square of 3.96. On their own k-mesh, these sums have 0.37 states per eV and atom at the Fermi level.", "The resistivity times λ is 16.6 × 10⁻¹⁶ Ω m² along c, 23.9 along a and 31.5 along b, with a harmonic mean of 22.4."]}, "run_times": {"this_property": ["r²SCAN+rVV10 single point with band energies (6 atoms, 270 k-points, bands at 88 k-points): 10 s on 4 vCPUs (Intel Xeon).", "r²SCAN+rVV10 single point with band energies, 4 runs (6 atoms, 270 k-points): from 8 s (bands at 216 k-points) to 9 s (bands at 320 k-points) on 16 vCPUs (Intel Xeon), summing to 34 s.", "BoltzTraP2, band interpolation and Boltzmann transport, 3 runs (6 atoms, 5 bands): from 5 s (216 irreducible k-points) to 8 s (88 irreducible k-points) on 4 vCPUs (AMD EPYC), summing to 19 s.", "Together these used 11 vCPU-minutes."]}}